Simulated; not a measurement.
{"formula": "Zn(NO3)2", "space_group": "R-3", "property": "spin–orbit splittings at the band edges", "method": {"name": "r²SCAN with spin–orbit coupling", "program": "dft", "known_error": "In our tests on 11 semiconductors with no atom heavier than tellurium, r²SCAN's split-off energies were typically 5% under the measured ones (in Carrier and Wei, arXiv:cond-mat/0403409), while its gaps are usually too narrow, and its spin splittings have had only one test against measurement (Sakano et al., arXiv:1205.3005)."}, "notes": ["The bands, and so the gap, were made self-consistent with spin–orbit coupling, with no atom moved.", "The crystal has an inversion, which with time reversal keeps every level twofold, so no band's spins are split.", "Coordinates of k are in the reciprocal axes of the conventional cell.", "The remaining notes are on the crystal's structure and ground state.", "The gap in r²SCAN is typically 20 to 30% too narrow, by our tests."], "values": {"r²SCAN_gap_without_the_coupling_eV": 3.8, "r²SCAN_gap_with_the_coupling_eV": 3.8, "valence_top_at": "Γ", "conduction_bottom_at": "zone-boundary point k = (0, 1, 0.5)", "valence_spin_splitting_meV": 0, "valence_spin_splitting_coefficient_α_eV_Å": 0, "conduction_spin_splitting_meV": 0, "conduction_spin_splitting_coefficient_α_eV_Å": 0}, "structure": {"cell": {"a": 10.478, "c": 12.803}, "sites": [["Zn", "3a", 0, 0, 0], ["Zn", "9e", 0.5, 0, 0], ["N", "6c", 0, 0, 0.335], ["N", "18f", 0.0447, 0.2748, 0.1171], ["O", "18f", 0.0085, 0.8854, 0.6649], ["O", "18f", 0.014, 0.6373, 0.6198], ["O", "18f", 0.0322, 0.6043, 0.1427], ["O", "18f", 0.0685, 0.1692, 0.1146]], "relaxed_in": "r²SCAN", "starting_structure": "a guess, made by putting other elements into another crystal's structure, and relaxing or resizing it with learned potentials"}, "ground_state": {"method": "r²SCAN", "program": "dft", "energy_above_hull_meV_per_atom": 0, "magnetic_order": "none"}, "notes_on_the_results": {"notes": ["Without the coupling, the valence edge at Γ has three levels within 28 meV. With it, the second pair of levels there lies 27 meV lower than the first, and the third 28 meV lower. The closest fit to one threefold level has a split-off energy of 1.2 meV. That doesn't count as a value, since unrelated levels can fit so small an energy by chance.", "Without the coupling, the conduction edge isn't a threefold level that lies clear of the other bands, so it gets no split-off energy."]}, "run_times": {"this_property": ["r²SCAN+SOC single point with band energies (36 atoms, 3×3×3 k-mesh, with a search for the band edges over many further k-points): 15 s on 16 vCPUs (AMD EPYC)."]}}